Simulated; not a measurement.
{"formula": "Ca4AgAu5", "space_group": "P4/mmm", "property": "optical response and colour of a metal", "method": {"name": "r²SCAN", "program": "dft", "known_error": "In our tests on 21 metals, its reflectance near 633 nm missed the measured one by 4 percentage points in the median, but by 19 to 28 in copper, TiN and AuAl₂, and in an earlier test by 38 in VN."}, "notes": ["The spectrum is that of independent particles, without local fields or spin–orbit coupling. The free electrons' damping isn't calculated, but taken as 0.1 eV. The transitions between bands are smeared by 0.1 eV, and their lifetimes, which would smooth peaks and dips, are left out.", "A reflectance is a flat surface's at normal incidence, and the colour is that of its mirror reflection in daylight. They and ε are means over polarisations. The film is free-standing and has that mean ε, and the sunlight is AM1.5G. The sphere is far smaller than the wavelength, and a value for a range is a mean over photon energy.", "r²SCAN puts the filled d bands of Au too high, so any transitions from them begin too low, in a true metal by some tenths of an eV.", "The lowest plasmon is taken as the first energy at which ε₁ rises through zero with an ε₂ under 2, or under 5 if that zero is sharp. The strongest peak of energy loss can lie far higher. Over 8 eV ε₁ often grazes zero, so the plasmon can be many eV wide, and another zero could have counted. Its energy hasn't been tested against measurement."], "structure": {"cell": {"a": 3.609, "c": 17.058}, "sites": [["Ca", "2g", 0, 0, 0.1822], ["Ca", "2g", 0, 0, 0.3944], ["Ag", "1a", 0, 0, 0], ["Au", "1d", 0.5, 0.5, 0.5], ["Au", "2h", 0.5, 0.5, 0.084], ["Au", "2h", 0.5, 0.5, 0.2882]], "relaxed_in": "r²SCAN", "starting_structure": "a calculated one from the Alexandria database"}, "values": {"unscreened_plasma_energy_of_free_electrons_eV": 5.38, "least_unscreened_plasma_energy_over_polarisations_eV": 4.72, "polarisation_of_plasmon_and_onset": "across c", "lowest_plasmon_eV": 10.49, "interband_onset_eV": null, "reflectance_percent": {"450 nm": 48, "550 nm": 58, "633 nm": 63, "650 nm": 63}, "permittivity_at_633_nm": {"ε1": -8.5, "ε2": 10}, "interband_ε2": {"0.5 eV": 72, "0.75 eV": 22, "1 eV": 13, "1.25 eV": 11, "1.5 eV": 13, "2 eV": 9.6, "3 eV": 6.3, "5 eV": 5.1}, "plasmonic_quality_−ε1/ε2_at_633_nm": 0.81, "colour_CIELAB": {"L*": 80, "a*": 2, "b*": 8, "C*": 9}, "sunlight_absorbed_by_an_opaque_piece_percent": 33, "daylight_through_a_10_nm_film_percent": 43, "width_of_hyperbolic_range_eV": 0.0, "absorption_of_a_small_sphere_in_water_um2_per_um3": {"400 to 700 nm": 32, "700 to 1350 nm": 6.8}, "mean_interband_ε2_from_800_to_2500_nm": 20}, "ground_state": {"method": "r²SCAN", "program": "dft", "energy_above_hull_meV_per_atom": 55, "magnetic_order": "none"}, "notes_on_the_results": {"notes": ["The free electrons' plasma energy is 5.38 eV (5.7 across c and 4.7 along c). The plasmon is given for light polarised across c, where the crystal conducts best. That polarisation's ε₁ first rises through zero at 3.70 eV, but with an ε₂ of 5.4 that is too damped to count as a plasmon. The lowest zero that is sharp, or has little loss, is the plasmon at 10.49 eV.", "Up to 8 eV, the mean ε₂ of the transitions between bands has local peaks of 5.1 at 5.0 eV and 4.8 at 7.4 eV. For light polarised across c, the ε₂ of the transitions between bands is already over 1 at 0.3 eV, the lowest energy that is looked at, so no onset is given. A clear window, in which it stays under 1 just above the plasmon, is looked for only where the plasmon lies under 5 eV.", "At 633 nm, by axis, ε is −5.9 + 9.1i across c and −13 + 13i along c. Depending on the polarisation, it reflects 58% across c and 72% along c, a contrast of 13 points by the unrounded values.", "Between 0.5 and 5 eV, a small sphere of it in water absorbs with its most prominent peak at 3.38 eV, where its cross-section for each volume is 67 μm² per μm³ and ε is −2.8 + 3.9i for the polarisation that absorbs most. The sphere's plasmon needs ε₁ near −3.5 and a small ε₂.", "From 5.06 eV to 5.18 eV, ε₁ is negative for one polarisation and positive for another, and that is the widest of several such stretches. But to count as hyperbolic it has to be larger in size than ε₂ in both, and no such range is 0.05 eV wide. Within that stretch it comes nearest at 5.14 eV, where ε is −0.19 + 4.8i across c and 0.26 + 5.1i along c."]}, "run_times": {"this_property": ["r²SCAN single point with independent-particle optics (10 atoms, 288 k-points, 163 bands, k·p interpolation between the k-points): 2.0 min on 4 vCPUs (Intel Xeon)."]}}